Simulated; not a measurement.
{"property": "capture of carriers at a defect's level", "host": "wurtzite AlN", "formula": "AlN", "space_group": "P6_3mc", "defect": "Zn on a site of Al next to a vacancy of Al", "symbol": "Zn_Al–v_Al", "level": "(-1/-2)", "series": ["Capture at the levels of Zn_Al–v_Al in wurtzite AlN", "Capture at the (-1/-2) level of Zn_Al in wurtzite AlN, alone and with a neighbouring defect", "Capture at the (-1/-2) level of v_Al in wurtzite AlN, alone and with a neighbouring defect"], "method": "Every value is calculated by DFT, and not measured, in our plane-wave PAW DFT code. Each is under its method's name: the screened hybrid HSE06; DD-r²SCAN, which is r²SCAN with a share of 1/ε∞ = 0.236 of unscreened exact exchange; the middle-range hybrid HISS; or plain r²SCAN, whose gap is too narrow. The cell has 160 sites, on r²SCAN's lattice, with one mean-value k-point and smooth cutoffs centred on 480 eV (HSE06 and HISS) and 510 eV (DD-r²SCAN and r²SCAN). Each charge's start came from a search of many sites, shapes and spins in r²SCAN and HSE06, on an earlier build. HSE06 relaxed those starts. To find two states that a downhill path joins, one charge's structure is then given the other charge and relaxed. Each method relaxed both states at those spins, and followed each along the line through the minima, with closed shells kept unpolarised. Lower electronic states were searched for at both minima's structures, and not at the other points. The points take a looser SCF tolerance than the default, which moved a test's energy by under 0.2 meV. Where the carrier leaves its orbital on the defect, the difference of the two curves is extended as a straight line. Levels have Kumagai and Oba's correction (Phys. Rev. B 89, 195205), and count from that method's own band edges. The ions beyond the cell are added, as a second vibration that a point charge displaces, to the relaxation energies, Huang–Rhys factors, light, barriers and cross-sections. Cross-sections follow Alkauskas, Yan and Van de Walle (Phys. Rev. B 90, 075202), on each method's anharmonic curves. All take HSE06's electron–phonon coupling with the bands within 26 meV of the edge, uncorrected for the cell's charge, and a point charge's Sommerfeld factor at HSE06's harmonic mean mass. That analysis is by our own code. There is no spin–orbit coupling, dispersion term, vibrational entropy or narrowing of the gap by vibrations.", "lab_check": {"result": "This kind missed most of the marks that were set before it was compared with measurements. Only its levels passed. The figures are HSE06's, mostly for Si, Ge and GaN, and no gate oxide or silicon nitride was checked.", "levels": "Passed in HSE06 and DD-r²SCAN, and missed in the other two. 55 of 57 were found, and missed by 0.13 eV on average (10% of the gap), and by up to 0.67. DD-r²SCAN's missed by 0.13, HISS's by 0.18 and r²SCAN's by 0.28. Differences within a host missed by 0.14 eV, which is 90% of their mean size, though those over 0.2 eV had the right sign in 93% of pairs. The only three in oxides (Ga₂O₃ and ZnO) were all about 0.4 eV too shallow (34 to 71% of their depth). HSE06's gaps of GaN and AlN are 8% too narrow, and the other hybrids' 5 to 16% too wide. Oxides' gaps may be further off.", "relaxation_energies": "Missed. 20 were too large by 0.17 eV on average (53% of the measured mean), as an offset and not a factor, and the other hybrids' were larger still. In GaN about 0.07 eV of that comes from how the measured ones are defined. Changes within a host were good to 28%, and those over 0.1 eV had the right sign in 96% of pairs. Ten phonon energies were 37% too low, largely as they leave out the ions beyond the cell.", "light": "Missed. All 16 energies were too low, by 0.45 eV on average (17%; DD-r²SCAN's missed by 12% and HISS's by 11%) and by up to 1.3 in ZnO, though changes over 0.2 eV within a host all had the right sign. Ten widths in GaN were within 11% on average, but their order was unreliable.", "cross_sections": "Missed badly. 30 of 44 got a value. The 16 that release under three times their relaxation energy were off by a median factor of 10, and by up to 10⁵. The other 14 were off by a median factor of about 6,000, and by up to 10¹⁰ or more, nearly all too low, as were all 7 at attractive centres.", "barriers": "Missed. The cross-sections' own had a value for only 11, which missed by 0.02 eV on average, or as much as their size. Of the 16 classical barriers on the curves, 8 were under 0.1 eV, and the rest were 0.12 to 2.3 eV. So a high barrier or a small cross-section here doesn't show that the real capture is slow."}, "known_error": "A random sample, of 69 levels of 25 defects, was repeated in HSE06 in a cell about twice as large, at one k-point. In gaps over 2 eV the levels moved by 0.3% of the gap on average, the relaxation energies by 1.5% of their mean and the barriers by 5% of theirs. In narrower gaps those were 1.3%, 7% and 27%, the last mostly in a few cases. Cross-sections typically moved under twofold, but at worst by over 10⁵ (in Ge). By the later, fuller set of those repeats, about one in nine distances between the minima, and one in seven Huang–Rhys factors, moved by 10% or more. Searching 26 crossings in all coordinates changed their barriers by about 20% of their mean, and lowered 5 by over 0.1 eV. In a small cell, VASP's HSE06 repeated 172 sums of the two relaxation energies to 0.3% of their mean in the wider gaps, and to 0.5% in the narrower. In one more it ended in another electronic state, and was 55% higher. A barrier that rests on an extended curve is rough. Searching 61 defects again, with three times the random moves, found a lower state at 7 of their 183 stable charges (4%).", "definitions": "Q is the mass-weighted distance along the straight line from the higher charge's minimum (x = 0) to the lower's (x = 1). A charge's relaxation energy is its energy at the other's structure above its own minimum. Its phonon energy is from the cell's curvature along Q about that minimum, and its Huang–Rhys factor counts the phonons in its relaxation. A barrier on the curves is the least classical energy at which the two states meet, with the carrier at its band's edge. Tunnelling or a crossing off the line can make a real activation energy far lower, and a repulsive centre's field adds to it. Marcus's is (released − λ)²/4λ, for the mean relaxation energy λ, where the two are within twofold. A capture is inverted if it releases more than the final charge's relaxation energy. Light's energies are vertical ones, between the level and that band's edge. They're given where they lie in the gap and both charges keep the carrier on the defect, and don't show that it glows. A width is at half height, for a Gaussian. It takes one vibration along the line for all those in the cell, and so is narrower than they would give wherever soft and stiff ones both take part. A cross-section is for direct capture by many phonons alone, into one final structure, and is the coefficient over √(3kT/m), with the density-of-states mass. It leaves out capture through excited or hydrogen-like states, other vibrations, Auger capture and light, so a real one can be far larger. The carrier is taken to be in its band, though many oxides trap holes by themselves. A host's atom between the sites, with an empty site beside it, has sometimes just swung aside by about 1 Å, with its bonds whole. A small v is a vacancy.", "notes_with_values_in_HSE06_unless_they_name_another_method": ["Some of these results are doubtful; see the notes after them."], "band_gap_eV": {"HSE06": 5.59, "DD-r²SCAN": 6.65, "HISS": 6.62, "r²SCAN": 4.91}, "level_above_valence_band_eV": {"HSE06": 2.27, "DD-r²SCAN": 2.82, "HISS": 2.76, "r²SCAN": 1.81}, "distance_between_the_minima_u½Å": {"HSE06": 1.05, "DD-r²SCAN": 1.17, "HISS": 1.22, "r²SCAN": 0.89}, "longest_move_of_an_atom_Å": {"HSE06": 0.11, "DD-r²SCAN": 0.13, "HISS": 0.14, "r²SCAN": 0.07}, "part_of_each_relaxation_energy_from_ions_beyond_the_cell_eV": 0.2, "states": [{"charge": -1, "net_spin_μB": 3, "structure_in_HSE06": "One Zn lies on a 4-fold site of Al, with 4 N at 1.96 to 2.05 Å. A 4-fold site of Al is empty, 3.08 Å from the Zn.", "relaxation_energy_eV": {"HSE06": 0.59, "DD-r²SCAN": 0.7, "HISS": 0.8, "r²SCAN": 0.51}, "phonon_energy_meV": {"HSE06": 55, "DD-r²SCAN": 58, "HISS": 60, "r²SCAN": 56}, "Huang_Rhys_factor": {"HSE06": 8.9, "DD-r²SCAN": 10.0, "HISS": 12.0, "r²SCAN": 7.3}}, {"charge": -2, "net_spin_μB": 2, "structure_in_HSE06": "One Zn lies on a 4-fold site of Al, with 4 N at 1.96 to 2.05 Å. A 4-fold site of Al is empty, 3.08 Å from the Zn.", "relaxation_energy_eV": {"HSE06": 0.62, "DD-r²SCAN": 0.76, "HISS": 0.85, "r²SCAN": 0.52}, "phonon_energy_meV": {"HSE06": 60, "DD-r²SCAN": 61, "HISS": 63, "r²SCAN": 61}, "Huang_Rhys_factor": {"HSE06": 8.8, "DD-r²SCAN": 11.0, "HISS": 12.0, "r²SCAN": 7.0}}], "electron_capture": {"reaction": "Zn_Al–v_Al(-1) + e⁻ → Zn_Al–v_Al(-2)", "centre": "repulsive", "energy_released_eV": {"HSE06": 3.32, "DD-r²SCAN": 3.83, "HISS": 3.86, "r²SCAN": 3.09}, "barrier_rests_on_an_extended_curve_in": "HSE06, DD-r²SCAN, HISS and r²SCAN", "barrier_on_the_curves_eV": {"HSE06": "over 2.5", "DD-r²SCAN": "over 2.5", "HISS": "over 2.5", "r²SCAN": "over 2.5"}, "Marcus's_barrier_eV": {"HSE06": "over 2.5", "DD-r²SCAN": "over 2.5", "HISS": "over 2.5", "r²SCAN": "over 2.5"}, "emitted_light_eV": {"HSE06": 2.7, "DD-r²SCAN": 3.07, "HISS": 3.0, "r²SCAN": 2.58}, "its_width_at_0_K_eV": {"HSE06": 0.48, "DD-r²SCAN": 0.52, "HISS": 0.57, "r²SCAN": 0.47}, "absorbed_light_that_frees_the_carrier_eV": {"HSE06": 3.92, "DD-r²SCAN": 4.53, "HISS": 4.66, "r²SCAN": 3.61}, "doubts_on_the_cross_section": "In HSE06 the capture releases over three times its relaxation energy, where one vibration gives far too little, and other routes usually take over. The coupling along the line is very weak, as it is where symmetry forbids it, so other vibrations, or a band just past the edge, may carry the capture.", "direct_multiphonon_cross_section_at_300_K_cm²": {"HSE06": "under 1e-24", "DD-r²SCAN": "under 1e-24", "HISS": "under 1e-24", "r²SCAN": "under 1e-24"}, "in_HSE06": {"coupling_eV_per_u½Å": 0.0016, "coupling_taken_at": "Zn_Al–v_Al(-2)", "Sommerfeld_factor_at_300_K": 0.0077}}, "hole_capture": {"reaction": "Zn_Al–v_Al(-2) + h⁺ → Zn_Al–v_Al(-1)", "centre": "attractive", "energy_released_eV": {"HSE06": 2.27, "DD-r²SCAN": 2.82, "HISS": 2.76, "r²SCAN": 1.81}, "barrier_rests_on_an_extended_curve_in": "HSE06, HISS and r²SCAN", "barrier_on_the_curves_eV": {"DD-r²SCAN": "not found, as too few points count", "HISS": "1.2 to 2.0, by where the extension begins"}, "Marcus's_barrier_eV": {"HSE06": 1.14, "DD-r²SCAN": 1.49, "HISS": 1.12, "r²SCAN": 0.81}, "emitted_light_eV": {"HSE06": 1.68, "DD-r²SCAN": 2.12, "HISS": 1.96, "r²SCAN": 1.3}, "its_width_at_0_K_eV": {"HSE06": 0.48, "DD-r²SCAN": 0.47, "r²SCAN": 0.47}, "absorbed_light_that_frees_the_carrier_eV": {"HSE06": 2.89, "DD-r²SCAN": 3.58, "HISS": 3.61, "r²SCAN": 2.33}, "doubts_on_the_cross_section": "In HSE06 the capture releases over three times its relaxation energy, where one vibration gives far too little, and other routes usually take over. An attractive centre often captures much faster through its hydrogen-like states.", "direct_multiphonon_cross_section_at_300_K_cm²": {"HSE06": 1.2e-21, "r²SCAN": 4.5e-19}, "in_HSE06": {"coupling_eV_per_u½Å": 0.02, "coupling_taken_at": "Zn_Al–v_Al(-1)", "Sommerfeld_factor_at_300_K": 32.0, "coefficient_at_300_K_cm³_per_s": 1.1e-14, "cross_section_cm²": {"150 K": 1.4e-21, "450 K": 2.2e-21}, "its_activation_energy_near_300_K_eV": 0.02}}, "agreement_between_methods": {"the_level_lies": {"in the gap's lower half": "HSE06, DD-r²SCAN, HISS and r²SCAN"}, "the_lower_barrier_on_the_curves_is": {"the hole's": "HSE06 and r²SCAN"}, "the_electron's_capture_is": {"inverted": "HSE06, DD-r²SCAN, HISS and r²SCAN"}, "the_hole's_capture_is": {"inverted": "HSE06, DD-r²SCAN, HISS and r²SCAN"}, "range_of_λ_among_the_hybrids_as_percent_of_its_mean": 31}, "atoms_in_HSE06": {"orbital_that_takes_the_carrier": "By Löwdin's projections at x = 0.5 and one k-point, which can make like atoms differ, it has 46% on N6 (mostly p) and 29% on N4 (mostly p), and 2% on the half of the atoms that is furthest from the defect.", "bonds_and_near_distances_that_change_most_Å_from_-1_to_-2": ["Al5–N6 1.869 → 1.794", "Al3–N6 1.881 → 1.814", "Al4–N6 1.865 → 1.802", "N4–N1 3.286 → 3.338", "N4–N7 3.436 → 3.482", "Al2–N4 1.834 → 1.792", "N1–N7 3.493 → 3.531", "Al3–N8 1.890 → 1.923", "Al1–N4 1.844 → 1.812"], "shortest_distances_between_a_vacancy's_neighbours_Å": ["N–N 3.29 → 3.34 (3.07 in the perfect crystal)", "N–N 3.37 → 3.33 (3.07 in the perfect crystal)", "N–N 3.40 → 3.42 (3.11 in the perfect crystal)", "N–N 3.44 → 3.48 (3.11 in the perfect crystal)", "N–N 3.51 → 3.47 (3.11 in the perfect crystal)", "N–N 3.49 → 3.53 (3.07 in the perfect crystal)"], "columns": "atom | place at x = 0, in Å from the defect's middle | move to x = 1, in Å | moments at x = 0 and 1, in μB | Bader charges likewise", "nearest_atoms": ["Zn1 | 0.79 0.46 1.24 | 0.00 0.01 0.00 | 0.03 0.03 | 1.12 1.11", "N1 | -0.88 -0.51 0.85 | 0.01 0.00 0.04 | 0.69 0.70 | -1.65 -1.63", "N2 | 2.43 -0.52 0.63 | 0.00 0.00 0.00 | 0.00 0.00 | -2.33 -2.33", "N3 | 0.76 2.37 0.63 | 0.00 0.00 0.00 | 0.00 0.00 | -2.33 -2.33", "N4 | -0.79 -2.38 -1.85 | 0.02 -0.04 0.00 | 0.31 0.05 | -2.17 -2.38", "N5 | 0.77 0.44 3.29 | 0.00 0.00 0.00 | 0.04 0.04 | -2.32 -2.32", "N6 | -2.53 0.55 -1.90 | 0.05 -0.01 0.05 | 0.64 0.06 | -1.85 -2.37", "N7 | 0.98 0.57 -1.91 | 0.02 0.01 0.00 | 0.69 0.71 | -1.80 -1.77", "Al1 | -0.79 -2.23 -3.69 | 0.00 -0.01 0.04 | 0.01 0.00 | 2.48 2.48", "Al2 | 0.76 -3.13 -1.23 | -0.01 -0.02 -0.01 | 0.01 0.00 | 2.48 2.48", "Al3 | -2.33 0.43 -3.76 | 0.00 0.01 0.11 | 0.03 0.01 | 2.48 2.48", "Al4 | -3.92 -0.49 -1.22 | 0.06 0.05 -0.03 | 0.03 0.00 | 2.48 2.48", "Al5 | -2.33 2.28 -1.21 | -0.03 -0.05 -0.03 | 0.03 0.00 | 2.48 2.48", "N8 | -3.90 -0.46 -4.33 | 0.00 0.00 0.01 | 0.01 0.00 | -2.48 -2.49"]}, "curves_in_HSE06": {"columns": "x | Q in u½Å | the cell's energy in eV above its own minimum, of Zn_Al–v_Al(-1) | of Zn_Al–v_Al(-2). Brackets mark a point that the curve leaves out, as one charge's electrons are changing their state there or before it, and a dash one that wasn't obtained.", "points": ["-2.60 | -2.74 | 2.586 | –", "-1.88 | -1.99 | 1.390 | –", "-1.22 | -1.29 | 0.595 | (1.463)", "-0.59 | -0.62 | 0.141 | (0.865)", "0.00 | 0.00 | 0.000 | 0.421", "0.25 | 0.26 | 0.025 | 0.249", "0.50 | 0.53 | 0.100 | 0.115", "0.75 | 0.79 | 0.223 | 0.030", "1.00 | 1.05 | 0.393 | 0.000", "1.55 | 1.64 | 0.931 | 0.150", "2.09 | 2.21 | 1.696 | 0.610", "2.64 | 2.79 | (2.702) | 1.408", "3.21 | 3.38 | – | 2.608"]}, "host_crystal": {"primitive_cell_Å": ["3.1071 0.0000 0.0000", "-1.5536 2.6908 0.0000", "0.0000 0.0000 4.9789"], "supercell_matrix": [[-4, 0, 0], [1, -2, 2], [2, 5, 0]], "nearest_image_Å": 12.4, "means_over_directions_in_r²SCAN": {"optical_permittivity": 4.24, "static_permittivity": 8.23, "mean_longitudinal_optical_phonon_meV": 113}, "masses_of_one_band_and_valley_in_HSE06": {"electron": {"density_of_states": 0.3, "harmonic_mean": 0.3}, "hole": {"density_of_states": 1.6, "harmonic_mean": 0.64}}}, "notes_on_the_results": {"notes_with_values_in_HSE06_unless_they_name_another_method": ["In the search for starts Zn_Al–v_Al(-1) had another spin within 0.1 eV, so its spin is undecided.", "In the search for starts this pair at -2 lay above its separated parts at every Fermi level, so there it isn't bound, and would last only while they can't move.", "When the lowest Zn_Al–v_Al(-1) was given an electron, it relaxed to a state 0.07 eV above the lowest Zn_Al–v_Al(-2).", "In DD-r²SCAN the carrier moves to other atoms on the way to the valence band, and the curves follow it. Its first orbital might give a lower barrier.", "In HISS the range of the hole's barrier includes an extension from a point at which two orbitals seem to mix, which tends to be too high.", "In HISS the carrier changes its orbital on the defect between the minima. The curves keep to one orbital, so barriers beyond that change are less sure."]}, "run_times": ["HSE06 relaxation and search for lower electronic states in our DFT code, 4 runs (159 atoms): 20 to 27 s each on one H100.", "HSE06 in our DFT code: both charges' relaxations, the points of both curves, and the searches for lower electronic states (159 atoms): 137 s on one H100.", "HSE06 relaxation of the perfect supercell, and band edges in the primitive cell, in our DFT code (160 atoms): 16 s on one H200.", "HSE06 electron–phonon couplings with the band edges in our DFT code (159 atoms): 102 s on one H100.", "DD-r²SCAN in our DFT code: both charges' relaxations, the points of both curves, and the searches for lower electronic states (159 atoms): 163 s on one H100.", "DD-r²SCAN relaxation of the perfect supercell, and band edges in the primitive cell, in our DFT code (160 atoms): 17 s on one H200.", "HISS in our DFT code: both charges' relaxations, the points of both curves, and the searches for lower electronic states (159 atoms): 237 s on one H100.", "HISS relaxation of the perfect supercell, and band edges in the primitive cell, in our DFT code (160 atoms): 34 s on one H200.", "r²SCAN in our DFT code: both charges' relaxations, the points of both curves, and the searches for lower electronic states (159 atoms): 686 s on 32 vCPUs (AMD EPYC 9755).", "r²SCAN relaxation of the perfect supercell, and band edges in the primitive cell, in our DFT code (160 atoms): 12 s on one H200."]}